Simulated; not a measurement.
{"formula": "MgCrSn4", "space_group": "I4/mcm", "property": "orbital make-up of the electronic states", "method": {"name": "r²SCAN, with Löwdin's projections of the states", "program": "our DFT code", "known_error": "In our tests on 61 crystals, our DFT code and VASP agreed within 0.05 eV on a centre and 1 point on a share nine times in ten, but another choice of orbitals often changes a share by 10 to 60% of itself, and typically moves a centre by 0.1 eV, or by 0.3 for an early metal's d and 0.7 for a metal's p."}, "notes": ["Our DFT code projects the states on free atoms' orbitals, made orthogonal by Löwdin's method, and our own script averages over energy, so counts and shares are approximate.", "A shell's centre is the mean energy of the middle 80% of its filled states, over all its element's atoms, and its marks are the means around their 10% and 90% points. Its count includes its share of the bonds, so a formally empty shell has one too.", "Energies are from the Fermi level, and states are counted down to −17 eV. A shell may have gaps between its marks, so its centre is a mean and needn't be a level. Weight in a distant band can pull a mark far out, and the centre too.", "Densities of states are of both spins, and are converged to about 5%, except beside narrow peaks and in dips. Those at the Fermi level are averaged over about 0.1 eV, so beside a steep edge they take in its tail.", "The rest of the states lies in shells that aren't named, such as most elements' outer s, or in no orbital, as between the atoms. Most metals' empty p shells aren't projected on, so their neighbours' counts and shares take in part of that weight.", "These states are calculated without spin–orbit coupling, which would split Sn 5p.", "The remaining notes are on the crystal's structure and ground state.", "r²SCAN puts the magnetic metals Cr, Fe and Co too low in energy beside many of their compounds, so one that has been made can seem unstable, most of all where that element is among its competing phases. r²SCAN puts grey tin, the reference for Sn, about 0.1 eV per atom too far below white tin, the metal (against the real difference in Mehl et al., arXiv:2010.07168). So a metal's formation energy can be about 0.1 eV too high for each Sn atom, as our fit to measured intermetallics also finds, with a wide scatter. That changes its energy above the hull only where elemental Sn is a competing phase.", "r²SCAN can give a metal moments that are too large, or that the real one lacks, and can choose the wrong order."], "structure": {"cell": {"a": 6.898, "c": 11.718}, "sites": [["Mg", "4c", 0, 0, 0], ["Cr", "4a", 0, 0, 0.25], ["Sn", "16l", 0.1561, 0.6561, 0.1361]], "relaxed_in": "r²SCAN", "starting_structure": "a calculated one from the Alexandria database"}, "values": {"filled_shells": {"Cr 3d": {"electrons_per_atom": 5.1, "centre_eV": -2.07, "lower_mark_eV": -4.0, "upper_mark_eV": -0.8}, "Sn 5s": {"electrons_per_atom": 1.6, "centre_eV": -7.03, "lower_mark_eV": -9.9, "upper_mark_eV": -2.3}, "Sn 5p": {"electrons_per_atom": 2.7, "centre_eV": -3.05, "lower_mark_eV": -7.7, "upper_mark_eV": -0.6}}, "states_at_the_fermi_level_per_eV_per_atom": 0.51, "mean_states_per_eV_per_atom_in_ranges_from_the_fermi_level": {"−1.5 to 0 eV": 0.52, "−0.3 to 0 eV": 0.5, "0 to 0.3 eV": 0.47, "0 to 1.5 eV": 0.48}, "shares_at_the_fermi_level_percent": {"Sn 5p": 57, "Cr 3d": 24, "Sn 5s": 11, "the rest": 8}, "states_at_the_fermi_level_per_eV_per_atom_of_its_element": {"Cr 3d": 0.73, "Sn 5s": 0.085, "Sn 5p": 0.43}}, "ground_state": {"method": "r²SCAN", "program": "our DFT code", "energy_above_hull_meV_per_atom": 108, "magnetic_order": "antiferromagnetic"}, "notes_on_the_results": {"notes": ["Within 1.5 eV of the Fermi level the density of states, per eV and atom and averaged over about 0.1 eV, is highest (0.72) at the lower end of that range. Within 1.5 eV of the Fermi level it is lowest (0.37) at +0.45 eV."]}, "run_times": {"this_property": ["Our DFT code, r²SCAN single point with density of states (24 atoms, 75 k-points, 600-point k-mesh for the density of states, spin-polarised): 48 s on 16 vCPUs (AMD EPYC)."]}}